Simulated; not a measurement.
{"formula": "Ti3SnH", "space_group": "Pm-3m", "property": "a calculation that gave no result", "of": {"calculation": "small strains"}, "method": {"name": "small strains, for the crystal as relaxed in r²SCAN", "program": "The DFT code for the ground state"}, "caution": "The crystal's structure or ground state is in some doubt; see the notes after the results.", "structure": {"cell": {"a": 4.167}, "sites": [["Ti", "3c", 0, 0.5, 0.5], ["Sn", "1a", 0, 0, 0], ["H", "1b", 0.5, 0.5, 0.5]], "relaxed_in": "r²SCAN", "starting_structure": "a calculated one from the Materials Project"}, "ground_state": {"method": "r²SCAN", "program": "dft", "energy_above_hull_meV_per_atom": 0, "magnetic_order": "antiferromagnetic", "kind_of_order_is_decided_in_this_method": false}, "notes_on_the_results": {"notes": ["A strained cell's electrons did not reach self-consistency.", "The remaining notes are on the crystal's structure and ground state.", "The magnetic order is undecided, since the lowest states are too close to rank with confidence. DFT often gives a metal weak moments that the real one lacks, so this one's may not be real.", "In its magnetic order, a distortion strains the crystal by up to 0.4%, which is averaged out in the structure that is given."]}, "run_times": {"this_calculation": ["r²SCAN relaxation in a fixed cell for the elastic constants, with its SCF unconverged, 7 runs (10 atoms, 12×12×12 k-mesh, spin-polarised): 7.8 to 16 min each on 16 vCPUs (AMD EPYC), summing to 78 min.", "r²SCAN relaxation in a fixed cell for the elastic constants, 2 runs (10 atoms, 12×12×12 k-mesh, spin-polarised, 1 step): 4.0 to 9.4 min each on 16 vCPUs (AMD EPYC).", "Together these used 24 vCPU-hours."]}}